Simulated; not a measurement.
{"formula": "BaMg2Ag2", "space_group": "I4/mmm", "property": "optical response and colour of a metal", "method": {"name": "r²SCAN", "program": "dft", "known_error": "In our tests on 21 metals, its reflectance near 633 nm missed the measured one by 4 percentage points in the median, but by 19 to 28 in copper, TiN and AuAl₂, and in an earlier test by 38 in VN."}, "notes": ["The spectrum is that of independent particles, without local fields or spin–orbit coupling. The free electrons' damping isn't calculated, but taken as 0.1 eV. The transitions between bands are smeared by 0.1 eV, and their lifetimes, which would smooth peaks and dips, are left out.", "A reflectance is a flat surface's at normal incidence, and the colour is that of its mirror reflection in daylight. They and ε are means over polarisations. The film is free-standing and has that mean ε, and the sunlight is AM1.5G. The sphere is far smaller than the wavelength, and a value for a range is a mean over photon energy.", "r²SCAN puts the filled d bands of Ag too high, so any transitions from them begin too low, in a true metal by some tenths of an eV.", "The lowest plasmon is taken as the first energy at which ε₁ rises through zero with an ε₂ under 2, or under 5 if that zero is sharp. The strongest peak of energy loss can lie far higher. Over 8 eV ε₁ often grazes zero, so the plasmon can be many eV wide, and another zero could have counted. Its energy hasn't been tested against measurement."], "structure": {"cell": {"a": 4.557, "c": 12.805}, "sites": [["Ba", "2a", 0, 0, 0], ["Mg", "4d", 0, 0.5, 0.25], ["Ag", "4e", 0, 0, 0.3848]], "relaxed_in": "r²SCAN", "starting_structure": "a calculated one from the Open Quantum Materials Database"}, "values": {"unscreened_plasma_energy_of_free_electrons_eV": 4.82, "least_unscreened_plasma_energy_over_polarisations_eV": 4.27, "polarisation_of_plasmon_and_onset": "across c", "lowest_plasmon_eV": 8.12, "interband_onset_eV": null, "reflectance_percent": {"450 nm": 73, "550 nm": 72, "633 nm": 74, "650 nm": 73}, "permittivity_at_633_nm": {"ε1": -13, "ε2": 10}, "interband_ε2": {"0.5 eV": 72, "0.75 eV": 61, "1 eV": 47, "1.25 eV": 26, "1.5 eV": 15, "2 eV": 9.7, "3 eV": 3.2, "5 eV": 2.8}, "plasmonic_quality_−ε1/ε2_at_633_nm": 1.2, "colour_CIELAB": {"L*": 88, "a*": 1, "b*": 0, "C*": 1}, "sunlight_absorbed_by_an_opaque_piece_percent": 24, "daylight_through_a_10_nm_film_percent": 37, "width_of_hyperbolic_range_eV": 0.0, "absorption_of_a_small_sphere_in_water_um2_per_um3": {"400 to 700 nm": 28, "700 to 1350 nm": 3.5}, "mean_interband_ε2_from_800_to_2500_nm": 43}, "ground_state": {"method": "r²SCAN", "program": "dft", "energy_above_hull_meV_per_atom": 14, "magnetic_order": "none"}, "notes_on_the_results": {"notes": ["The free electrons' plasma energy is 4.82 eV (5.1 across c and 4.3 along c). The plasmon is given for light polarised across c, where the crystal conducts best. With the transitions between bands, the lowest plasmon lies at 8.12 eV, where that polarisation's ε₁ rises through zero and ε₂, with the free electrons' part, is 0.96.", "Up to 8 eV, the mean ε₂ of the transitions between bands has a local peak of 3.1 at 4.8 eV. For light polarised across c, the ε₂ of the transitions between bands is already over 1 at 0.3 eV, the lowest energy that is looked at, so no onset is given. A clear window, in which it stays under 1 just above the plasmon, is looked for only where the plasmon lies under 5 eV.", "At 633 nm, by axis, ε is −12 + 12i across c and −15 + 7.7i along c. Depending on the polarisation, it reflects 70% across c and 81% along c, a contrast of 11 points.", "Between 0.5 and 5 eV, a small sphere of it in water absorbs with its most prominent peak at 3.44 eV, where its cross-section for each volume is 153 μm² per μm³ and ε is −3.4 + 2.1i for the polarisation that absorbs most. The sphere's plasmon needs ε₁ near −3.5 and a small ε₂."]}, "run_times": {"this_property": ["r²SCAN single point with independent-particle optics (5 atoms, 512 k-points, 79 bands, k·p interpolation between the k-points): 41 s on 4 vCPUs (AMD EPYC)."]}}